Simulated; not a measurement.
{"formula": "C22H24Cd2N6O14", "space_group": "P-1", "property": "band gap", "method": {"name": "HSE06, without phonons or spin–orbit coupling, but for the values that name the coupling", "program": "dft", "known_error": "In our tests on crystals other than halides to which it gave 4 to 6 eV, HSE06 missed 14 measured band gaps by 0.4 eV on average, nearly always too narrow, and 28 edges of absorption by as much, either way."}, "notes": ["HSE06's band edges were sought on its k-mesh, at points where the ground state's bands lie at or near their edges, and where its own levels pointed to a narrower gap. So a place that symmetry doesn't fix is usually taken from those bands, and is only rough.", "Coordinates of k are in the reciprocal axes of the conventional cell."], "values": {"band_gap_eV": 4.09, "gap_type": "indirect", "valence_top_at": "Γ", "conduction_bottom_at": "near k = (0.52, 0.32, 0.66)", "least_direct_gap_eV": 4.12, "least_direct_gap_at": "zone-boundary point k = (0, 0.5, −0.5)", "band_gap_with_spin_orbit_eV": 4.09}, "structure": {"cell": {"a": 7.378, "b": 9.313, "c": 10.258, "alpha": 86.93, "beta": 71.66, "gamma": 72.75}, "sites": [["N", "2i", 0.1189, 0.3509, 0.362], ["N", "2i", 0.2346, 0.2152, 0.3859], ["N", "2i", 0.3457, 0.2716, 0.166], ["H", "2i", 0.0654, 0.038, 0.5813], ["H", "2i", 0.0608, 0.7815, 0.9431], ["H", "2i", 0.0642, 0.2328, 0.7223], ["H", "2i", 0.0963, 0.6265, 0.448], ["H", "2i", 0.1206, 0.4858, 0.1868], ["H", "2i", 0.1579, 0.4917, 0.5697], ["H", "2i", 0.2431, 0.2183, 0.5899], ["H", "2i", 0.3007, 0.1109, 0.9372], ["H", "2i", 0.3034, 0.2068, 0.8015], ["H", "2i", 0.4205, 0.7386, 0.3643], ["H", "2i", 0.4801, 0.5986, 0.5518], ["H", "2i", 0.482, 0.0628, 0.2457], ["Cd", "2i", 0.4537, 0.707, 0.0514], ["C", "2i", 0.0401, 0.5543, 0.5279], ["C", "2i", 0.0473, 0.924, 0.7713], ["C", "2i", 0.1257, 0.9374, 0.6303], ["C", "2i", 0.1216, 0.7928, 0.8337], ["C", "2i", 0.1199, 0.9488, 0.1468], ["C", "2i", 0.1869, 0.3836, 0.2309], ["C", "2i", 0.2775, 0.8185, 0.5496], ["C", "2i", 0.2791, 0.6767, 0.7538], ["C", "2i", 0.3561, 0.6891, 0.6123], ["C", "2i", 0.3686, 0.1705, 0.2646], ["C", "2i", 0.3746, 0.5417, 0.8194], ["O", "2i", 0.1398, 0.8172, 0.1938], ["O", "2i", 0.1858, 0.2648, 0.682], ["O", "2i", 0.2406, 0.9705, 0.0358], ["O", "2i", 0.3267, 0.5431, 0.9505], ["O", "2i", 0.3426, 0.8355, 0.4131], ["O", "2i", 0.3696, 0.1735, 0.8722], ["O", "2i", 0.4952, 0.5684, 0.2541]], "relaxed_in": "r²SCAN+rVV10", "starting_structure": "a measured one from the Crystallography Open Database"}, "ground_state": {"method": "r²SCAN+rVV10", "program": "dft", "energy_above_hull_meV_per_atom": 176, "band_gap_eV": 3.26, "magnetic_order": "none"}, "notes_on_the_results": {"notes": ["Spin–orbit coupling doesn't change the gap in r²SCAN on this structure, and so is taken not to change HSE06's.", "The remaining notes are on the crystal's structure and ground state.", "Its volume ends 6% smaller than in the measured structure from which it began. The calculation leaves out thermal and zero-point expansion."]}, "run_times": {"this_property": ["HSE06 single point with band energies (68 atoms, 12 k-points, bands at 8 k-points): 33 s on 32 vCPUs (AMD EPYC).", "r²SCAN single point, 2 runs (68 atoms): 10 s (18 k-points) and 27 s (75 k-points) on 16 vCPUs (AMD EPYC).", "r²SCAN single point with band energies, 3 runs (68 atoms, 18 k-points): from 14 s (bands at 15 k-points) to 31 s (bands at 77 k-points) on 16 vCPUs (AMD EPYC), summing to 72 s.", "r²SCAN+SOC single point with band energies (68 atoms, 18 k-points, with a search for the band edges over many further k-points): 41 s on 16 vCPUs (AMD EPYC).", "Together these used 58 vCPU-minutes.", "Of these, the runs added for a study of the band edges with spin–orbit coupling (methods run: r²SCAN, r²SCAN+SOC) used 40 vCPU-minutes.", "A calculation may also rest on runs that weren't added for it."]}}